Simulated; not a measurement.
{"formula": "C13H9CdN5S5", "space_group": "P-1", "property": "band gap under pressure", "method": {"name": "r²SCAN+rVV10, from cells of slightly less and more volume with the shape and atoms relaxed, at 0 K", "program": "dft", "known_error": "In our tests of r²SCAN on nine mostly stiff crystals without moments, the gap's dE/d ln V was on average 1.0 eV from the measured one and its dE/dP 7 meV per GPa, though a soft crystal's error per GPa can be many times that."}, "notes": ["Its molecules, chains or layers are only weakly bound to one another, so the modulus, and any slope per GPa, is rough.", "The remaining notes are on the crystal's structure and ground state.", "The gap in r²SCAN+rVV10 is typically 20 to 30% too narrow, by our tests."], "caution": "Some of these results are doubtful; see the notes after them.", "values": {"gap_slope_with_pressure_meV_per_GPa": null, "gap_slope_with_log_volume_eV": null, "least_direct_gap_slope_with_log_volume_eV": -0.49, "hydrostatic_bulk_modulus_GPa": 9.8}, "structure": {"cell": {"a": 8.02, "b": 10.531, "c": 11.626, "alpha": 80.63, "beta": 74.51, "gamma": 71.71}, "sites": [["Cd", "2i", 0.1859, 0.2055, 0.4551], ["C", "2i", 0.0432, 0.7906, 0.154], ["C", "2i", 0.0577, 0.8255, 0.913], ["C", "2i", 0.0611, 0.4722, 0.6275], ["C", "2i", 0.0822, 0.2103, 1.0017], ["C", "2i", 0.145, 0.9222, 0.3868], ["C", "2i", 0.1875, 0.8285, 0.0758], ["C", "2i", 0.1943, 0.8464, 0.9539], ["C", "2i", 0.376, 0.5428, 0.3379], ["C", "2i", 0.3746, 0.9423, 0.6235], ["C", "2i", 0.4078, 0.399, 0.8311], ["C", "2i", 0.4078, 0.6271, 0.4047], ["C", "2i", 0.4703, 0.3013, 0.6502], ["C", "2i", 0.4664, 0.5306, 0.2185], ["N", "2i", 0.0713, 0.8479, 0.4497], ["N", "2i", 0.0901, 0.227, 0.8843], ["N", "2i", 0.124, 0.3779, 0.5721], ["N", "2i", 0.3055, 0.0571, 0.6046], ["N", "2i", 0.3799, 0.318, 0.7642], ["H", "2i", 0.0312, 0.7755, 0.2501], ["H", "2i", 0.059, 0.8365, 0.8186], ["H", "2i", 0.2906, 0.8451, 0.1108], ["H", "2i", 0.3054, 0.8747, 0.89], ["H", "2i", 0.2734, 0.2721, 0.8025], ["H", "2i", 0.2775, 0.4884, 0.3783], ["H", "2i", 0.3367, 0.6405, 0.4969], ["H", "2i", 0.4402, 0.2305, 0.6068], ["H", "2i", 0.4397, 0.4683, 0.1641], ["S", "2i", 0.0263, 0.3998, 0.2915], ["S", "2i", 0.2562, 0.0199, 0.2977], ["S", "2i", 0.269, 0.2286, 0.047], ["S", "2i", 0.2764, 0.4195, 0.9783], ["S", "2i", 0.4701, 0.7825, 0.6525]], "relaxed_in": "r²SCAN+rVV10", "starting_structure": "a measured one from the Crystallography Open Database"}, "ground_state": {"method": "r²SCAN+rVV10", "program": "dft", "energy_above_hull_meV_per_atom": 249, "band_gap_eV": 2.45, "magnetic_order": "none"}, "notes_on_the_results": {"notes": ["With 2% less and more volume (steps of 0.02 in ln V), and the shape and atoms relaxed, the pressure changes by +0.22 and −0.18 GPa, which is a bulk modulus of 9.8 GPa. Each 1% of volume changes a by 1.01%, b by −0.12% and c by 0.20%, and the angles too.", "The r²SCAN+rVV10 gap changes by +8 meV when squeezed and by −16 meV when stretched. Those make no single slope. The squeezed side alone gives a dE/d ln V of −0.38 eV and the stretched side −0.81, and neither counts as a result.", "The least direct gap changes by +7 meV when squeezed and by −12 meV when stretched, so its dE/d ln V is −0.49 eV and its dE/dP is 49.7 meV per GPa. The two sides differ, so that slope is rough.", "A slope of under 1 eV in the volume is within the method's error, so even its sign is unsure.", "The remaining notes are on the crystal's structure and ground state.", "Its volume ends 6% smaller than in the measured structure from which it began. The calculation leaves out thermal and zero-point expansion."]}, "run_times": {"this_property": ["r²SCAN+rVV10 relaxation in a fixed cell, 9 runs (66 atoms, 48 k-points): from 35 s (1 step) to 2.5 min (9 steps) on 16 vCPUs (AMD EPYC), summing to 17 min.", "r²SCAN+rVV10 single point with band energies, 3 runs (66 atoms, 12 k-points, bands at 55 k-points): 27 to 34 s each on 16 vCPUs (AMD EPYC), summing to 91 s.", "Together these used 5.0 vCPU-hours."]}}